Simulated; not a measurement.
{"formula": "SrCa4Te5", "space_group": "I4/mmm", "property": "band gap under pressure", "method": {"name": "r²SCAN+rVV10, from cells of slightly less and more volume with the shape and atoms relaxed, at 0 K", "program": "dft", "known_error": "In our tests of r²SCAN on nine mostly stiff crystals without moments, the gap's dE/d ln V was on average 1.0 eV from the measured one and its dE/dP 7 meV per GPa, though a soft crystal's error per GPa can be many times that."}, "notes": ["The slopes leave out spin–orbit coupling, which can change them.", "The remaining notes are on the crystal's structure and ground state.", "The gap in r²SCAN+rVV10 is typically 20 to 30% too narrow, by our tests.", "With spin–orbit coupling a gap in r²SCAN+rVV10 is usually too narrow, so it needn't be nearer the real one than the gap without."], "values": {"gap_slope_with_pressure_meV_per_GPa": -69.7, "gap_slope_with_log_volume_eV": 2.81, "least_direct_gap_slope_with_log_volume_eV": 2.77, "hydrostatic_bulk_modulus_GPa": 40.3}, "structure": {"cell": {"a": 4.542, "c": 32.041}, "sites": [["Sr", "2a", 0, 0, 0], ["Ca", "4e", 0, 0, 0.2011], ["Ca", "4e", 0, 0, 0.3987], ["Te", "2b", 0, 0, 0.5], ["Te", "4e", 0, 0, 0.1026], ["Te", "4e", 0, 0, 0.2997]], "relaxed_in": "r²SCAN+rVV10", "starting_structure": "a calculated one from the Alexandria database"}, "ground_state": {"method": "r²SCAN+rVV10", "program": "dft", "energy_above_hull_meV_per_atom": 11, "band_gap_eV": 1.91, "band_gap_with_spin_orbit_eV": 1.64, "magnetic_order": "none"}, "notes_on_the_results": {"notes": ["With 2% less and more volume (steps of 0.02 in ln V), and the shape and atoms relaxed, the pressure changes by +0.84 and −0.77 GPa, which is a bulk modulus of 40.3 GPa. Each 1% of volume changes a by 0.33% and c by 0.33%.", "The r²SCAN+rVV10 gap changes by −58 meV when squeezed and by +55 meV when stretched, so dE/d ln V is 2.81 eV and dE/dP is −69.7 meV per GPa.", "The least direct gap changes by −57 meV when squeezed and by +54 meV when stretched, so its dE/d ln V is 2.77 eV and its dE/dP is −68.7 meV per GPa."]}, "run_times": {"this_property": ["r²SCAN+rVV10 relaxation in a fixed cell, 5 runs (10 atoms, 128 k-points): from 7 s (1 step) to 11 s (3 steps) on 16 vCPUs (AMD EPYC), summing to 46 s.", "r²SCAN+rVV10 single point with band energies, 3 runs (10 atoms, 25 k-points, bands at 35 k-points): 19 to 20 s each on 4 vCPUs (AMD EPYC), summing to 58 s.", "Together these used 16 vCPU-minutes."]}}